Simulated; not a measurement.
{"formula": "CaSc4Ag5", "space_group": "P4/mmm", "property": "orbital make-up of the electronic states", "method": {"name": "r²SCAN, with Löwdin's projections of the states", "program": "our DFT code", "known_error": "In our tests on 61 crystals, our DFT code and VASP agreed within 0.05 eV on a centre and 1 point on a share nine times in ten, but another choice of orbitals often changes a share by 10 to 60% of itself, and typically moves a centre by 0.1 eV, or by 0.3 for an early metal's d and 0.7 for a metal's p."}, "notes": ["Our DFT code projects the states on free atoms' orbitals, made orthogonal by Löwdin's method, and our own script averages over energy, so counts and shares are approximate.", "A shell's centre is the mean energy of the middle 80% of its filled states, over all its element's atoms, and its marks are the means around their 10% and 90% points. Its count includes its share of the bonds, so a formally empty shell has one too.", "Energies are from the Fermi level, and states are counted down to −12 eV, or −17 for Sc 3d. A shell may have gaps between its marks, so its centre is a mean and needn't be a level. Weight in a distant band can pull a mark far out, and the centre too.", "Densities of states are of both spins, and are converged to about 5%, except beside narrow peaks and in dips. Those at the Fermi level are averaged over about 0.1 eV, so beside a steep edge they take in its tail.", "The rest of the states lies in shells that aren't named, such as most elements' outer s, or in no orbital, as between the atoms. Most metals' empty p shells aren't projected on, so their neighbours' counts and shares take in part of that weight.", "The empty d shell of Ca is projected on for the shares, and not for the counts.", "The d shells of Ca and Sc are wide enough to take in part of the neighbours' states, so their weight in the filled states and at the Fermi level can be too high."], "structure": {"cell": {"a": 3.455, "c": 17.434}, "sites": [["Ca", "1a", 0, 0, 0], ["Sc", "2g", 0, 0, 0.2096], ["Sc", "2g", 0, 0, 0.4031], ["Ag", "1d", 0.5, 0.5, 0.5], ["Ag", "2h", 0.5, 0.5, 0.1203], ["Ag", "2h", 0.5, 0.5, 0.3063]], "relaxed_in": "r²SCAN", "starting_structure": "a calculated one from the Alexandria database"}, "values": {"filled_shells": {"Sc 3d": {"electrons_per_atom": 1.9, "centre_eV": -1.74, "lower_mark_eV": -5.4, "upper_mark_eV": -0.2}, "Ag 4d": {"electrons_per_atom": 9.8, "centre_eV": -5.3, "lower_mark_eV": -5.8, "upper_mark_eV": -4.7}}, "states_at_the_fermi_level_per_eV_per_atom": 0.67, "mean_states_per_eV_per_atom_in_ranges_from_the_fermi_level": {"−1.5 to 0 eV": 0.54, "−0.3 to 0 eV": 0.68, "0 to 0.3 eV": 0.74, "0 to 1.5 eV": 1.03}, "shares_at_the_fermi_level_percent": {"Sc 3d": 56, "Ca 3d": 8, "Ag 4d": 4, "the rest": 32}, "states_at_the_fermi_level_per_eV_per_atom_of_its_element": {"Ca 3d": 0.53, "Sc 3d": 0.93, "Ag 4d": 0.056}}, "ground_state": {"method": "r²SCAN", "program": "our DFT code", "energy_above_hull_meV_per_atom": 11, "magnetic_order": "none"}, "notes_on_the_results": {"notes": ["Within 1.5 eV of the Fermi level the density of states, per eV and atom and averaged over about 0.1 eV, is highest (1.64) at +0.55 eV. It stays above half of that from +0.23 to +0.72 eV. Within 1.5 eV of the Fermi level it is lowest (0.26) at −1.40 eV."]}, "run_times": {"this_property": ["Our DFT code, r²SCAN single point with density of states, 2 runs (10 atoms, 300 k-points, 1,444-point k-mesh for the density of states): 20 to 22 s each on 16 vCPUs (AMD EPYC).", "Of these, the runs added for the analysis of the shells (methods run: r²SCAN) used 5.3 vCPU-minutes.", "Of these, the runs added for the analysis of the Fermi level (methods run: r²SCAN) used 5.9 vCPU-minutes.", "A calculation may also rest on runs that weren't added for it."]}}